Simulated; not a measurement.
{"step": "Ru(tmm)(CO)3* → Ru(CO)3* + tmm*", "abbreviations": {"tmm": "trimethylenemethane, C4H6"}, "face": "Ru(10-15)", "about": "Part of a network of reactions for the thermal atomic layer deposition of Ru on itself. The slab was cut from the crystal at rev-vdW-DF2's lattice (a = 2.711, c = 4.276 Å), and is 7.2 Å thick, with its lowest 50% of atoms held. It has narrow (0001) terraces, between steps of both close-packed sorts. In rev-vdW-DF2's tests of this slab with Cl, CO and an adatom, a finer k-mesh than the energies' moved an energy of adsorption by up to 0.01 eV (0.6%), a wider cell (where the site was the same) by 0.01 eV (0.6%), and more held layers by 0.13 eV (7.0%), where the percentages are of those energies' mean size.", "method": "Plane-wave PAW DFT in our DFT code. rev-vdW-DF2 made the structures and vibrations, from starts that learned potentials proposed, and r²SCAN+rVV10, optB88-vdW and RPBE are single points on those structures. optB88-vdW is close kin to rev-vdW-DF2, so their agreement shows little, and RPBE has no dispersion, so it binds large fragments too weakly. A star marks what is adsorbed. Each fragment is alone in its cell on a clean face, where a film that grows is crowded and rough. Energies are electronic, with no zero-point energy unless they say so. The slab is Ru100, with its lowest 50 atoms held, in a cell of 1.69 nm² by 25 Å, with a dipole correction. Its k-mesh is 2×2 shifted for structures and 2×2 shifted for energies, which are extrapolated from a Gaussian smearing of 0.2 eV. Each energy had a search for lower electronic states. rev-vdW-DF2's also tested for a magnet, and the other methods have spin only where it found one. Wavenumbers are with the slab held still, so by the reduced mass the stretch of a bond to one of its atoms is too low, by up to about half where that atom is much the lighter. Reactants and products are each at their lowest found, and apart, from runs that aren't among those timed here. For a metal complex that any cycle doses, a whole silane, H2, O2, O3 and N2O, that is only among the forms in which it lands from the gas. Free molecules and solids were relaxed in rev-vdW-DF2 too, in cells and meshes of their own, and each method has one cutoff for them and the slab. Atoms count as bonded within 1.22 times the sum of their covalent radii plus 0.1 Å, and hollows of different stacking aren't told apart.", "search": "The learned potential PET-MAD began 32 scans, and refined the lowest, which it also tried at 24 other places. Another learned potential climbed from 32 copies of the lowest tops. DFT tried 2 of the lowest paths, and a lower one may exist. Moves between sites and conformers are taken to be faster than the step. One calculator jumped between all these structures, which is the likely cause of any warning on its trajectory's energy.", "known_errors": ["Against 15 barriers of small molecules on Ru, Rh, Ir and NiAl, derived from measurements (three are those of functionals that match molecular beams, one of them RPBE), the mean absolute error was 0.41 eV (46% of the mean size) in rev-vdW-DF2, 0.50 (55%) in r²SCAN+rVV10, 0.35 (39%) in optB88-vdW and 0.16 (18%) in RPBE. On average rev-vdW-DF2 put the 7 from the gas 0.56 eV (77%) too low, the 5 splittings on the surface 0.29 eV (31%) too low and the 3 recombinations 0.28 eV (22%) too high. In rev-vdW-DF2, 29 differences between them of over 0.2 eV (0.87 on average) were 58% off, and 86% had the right sign. So rev-vdW-DF2 missed our pass mark (0.2 eV and 25%, with differences under 50% off and 85% right in sign). RPBE met it. Trends between faces are barely tested. No measured case had a halogen, a precursor or a large ligand, or was on Mo or a silicide.", "In all 26 whole reactions that were checked against tabulated enthalpies (of metal halides, carbonyls and RuO₄), all four methods put the way from the gaseous precursor to the film too far uphill, by a mean 1.6 to 1.9 eV a molecule (47% to 57% of the mean size). Their spread doesn't show this error, and how it's shared among the steps is unknown.", "A random 162 steps were searched again on PET-MAD alone, about three times as hard and from another seed. In rev-vdW-DF2 its top was over 0.1 eV lower (about 14% of a typical barrier) in 24, and that much higher in 11. Only 10 of the lower ones were converged saddles that lead to the products, and those were at most 0.5 eV lower.", "As a test of the program alone, VASP made r²SCAN+rVV10 single points on the same structures for 1099 steps of smaller fragments without spin. Its barriers differed from our DFT code's by a mean 0.004 eV (0.6% of their mean size), and by at most 0.03."], "outcome": "In DFT a rough band between a minimum of the reactants and one of the products showed no saddle above both, so the top is the highest minimum on it.", "top_above_the_reactants_eV": {"rev-vdW-DF2": 0.25, "r²SCAN+rVV10": 0.26, "optB88-vdW": 0.34, "RPBE": 0.19, "range": "0.15 eV, 58% of their mean size (0.09 eV without RPBE)"}, "top_above_the_free_molecule_eV": {"rev-vdW-DF2": -4.52, "r²SCAN+rVV10": -5.17, "optB88-vdW": -4.24, "RPBE": -2.05, "range": "3.12 eV, 78% of their mean size (0.93 eV without RPBE)", "signs": "agree"}, "reaction_energy_eV": {"rev-vdW-DF2": -0.83, "r²SCAN+rVV10": -0.87, "optB88-vdW": -0.87, "RPBE": -1.05, "range": "0.22 eV, 24% of their mean size (0.04 eV without RPBE)", "signs": "agree"}, "rates": {"about": "By transition-state theory, at kT/h over the highest in free energy of the top and the two sides, with no tunnelling, diffusion or count of equivalent paths. Where two fragments meet, a constant is per site, and is to be multiplied by both coverages. The adsorbate's atoms vibrate harmonically on a rigid slab, with imaginary modes and those under 50 cm⁻¹ raised to that, which understates the entropy of what is loosely bound.", "°C": [200, 300, 400], "forward": {"rev-vdW-DF2_zero_point_change_to_the_top_eV": -0.11, "rev-vdW-DF2_prefactor_over_the_top_at_300_°C_per_s": "7.8e+13", "log10_rate_constant_per_s": {"rev-vdW-DF2": [12.3, 12.7, 12.9], "r²SCAN+rVV10": [12.2, 12.6, 12.9], "optB88-vdW": [11.3, 11.8, 12.2], "RPBE": [12.9, 13.1, 13.1], "range": [1.6, 1.3, 0.9], "range_without_RPBE": [1.0, 0.9, 0.7]}}, "backward": {"rev-vdW-DF2_zero_point_change_to_the_top_eV": -0.1, "rev-vdW-DF2_prefactor_over_the_top_at_300_°C_per_s": "1.9e+13", "log10_rate_constant_per_s": {"rev-vdW-DF2": [2.8, 4.7, 6.1], "r²SCAN+rVV10": [2.3, 4.3, 5.7], "optB88-vdW": [1.4, 3.5, 5.1], "RPBE": [1.1, 3.2, 4.6], "range": [1.7, 1.5, 1.5], "range_without_RPBE": [1.4, 1.2, 1.0]}}, "from_the_gas": {"about": "Of an ideal gas that is trapped at every collision, and then either leaves or takes this step, on 15 sites a nm².", "collisions_per_site_and_s_at_10_Pa": [5200.0, 4700.0, 4400.0], "log10_chance_per_collision": {"rev-vdW-DF2": [0.0, 0.0, 0.0], "r²SCAN+rVV10": [0.0, 0.0, 0.0], "optB88-vdW": [0.0, 0.0, 0.0], "RPBE": [0.0, 0.0, 0.0], "range": [0.0, 0.0, 0.0], "range_without_RPBE": [0.0, 0.0, 0.0]}}}, "in_rev-vdW-DF2": {"apart": {"Ru(tmm)(CO)3*": "Ru to 5 Ru; C to 1 Ru (×4); C to 2 Ru; O to 1 Ru", "Ru(CO)3*": "Ru to 5 Ru; C to 1 Ru (×2); O to 1 Ru", "tmm*": "C to 1 Ru (×3)"}, "along_the_path": {"before": {"eV_against_the_top_on_the_structures_mesh": 0.0, "parting_Ru1–C2_Å": 2.82, "bonded": "Ru to 5 Ru; C to 2 Ru (×3); H to 1 Ru; C to 1 Ru (×3); O to 1 Ru"}, "top": {"eV_against_the_top_on_the_structures_mesh": 0.0, "parting_Ru1–C2_Å": 2.82, "bonded": "Ru to 5 Ru; C to 2 Ru (×3); H to 1 Ru; C to 1 Ru (×3); O to 1 Ru"}, "after": {"eV_against_the_top_on_the_structures_mesh": -0.91, "parting_Ru1–C2_Å": 3.81, "bonded": "Ru to 5 Ru; C to 1 Ru (×5); O to 1 Ru"}}, "at_the_top": {"bonds_to_the_slab_Å": {"Ru1–Ru(s)": [2.73, 2.76, 2.81, 3.07, 3.09], "C2–Ru(s)": [2.28, 2.33], "H3–Ru(s)": [1.96], "C5–Ru(s)": [2.09], "C6–Ru(s)": [2.31, 2.38], "C9–Ru(s)": [2.29, 2.36], "C12–Ru(s)": [2.07], "C14–Ru(s)": [1.99], "O15–Ru(s)": [2.23]}, "own_bonds_Å": {"C2–H3": 1.15, "C2–C5": 1.49, "C5–C6": 1.45, "C5–C9": 1.46, "Ru1–C12": 2.05, "C12–O13": 1.19, "Ru1–C14": 1.97, "C14–O15": 1.24, "Ru1–C16": 1.88, "C16–O17": 1.16}, "bader_charge_e": -1.21, "bader_charges_e": {"Ru1": 0.49, "C2": -0.27, "C5": -0.08, "C6": -0.23, "C9": -0.23, "C12": 0.69, "O13": -1.08, "C14": 0.55, "O15": -1.09, "C16": 0.9, "O17": -1.1}, "work_function_eV": {"clean": 4.87, "with_it": 5.04}, "d_band_centre_of_the_bonded_atoms_when_clean_eV": -1.42, "largest_move_of_a_slab_atom_Å": 0.16, "wavenumbers_cm-1": "41 43 62 67 86 104 124 139 141 175 193 273 300 306 328 336 338 356 367 399 409 424 464 479 486 544 582 618 655 676 807 871 923 964 972 990 1082 1256 1265 1364 1374 1377 1469 1746 1946 2408 2617 2782 2812 3047 3051", "structure_Å": "Ru1 0.00 0.00 1.02; C2 -0.95 -2.65 1.17; H3 -0.10 -3.43 1.11; H4 -0.41 -1.92 1.84; C5 -2.17 -3.25 1.77; C6 -3.39 -2.48 1.88; H7 -3.25 -1.38 2.03; H8 -4.20 -2.90 2.49; C9 -2.27 -4.71 1.85; H10 -1.30 -5.23 2.04; H11 -3.10 -5.12 2.43; C12 1.83 -0.57 1.74; O13 2.30 -0.88 2.78; C14 0.02 1.97 1.06; O15 -0.51 2.97 1.56; C16 -0.91 0.17 2.66; O17 -1.47 0.34 3.66; Ru(s) -0.48 0.81 -1.54; Ru(s) 0.84 -1.57 -1.51; Ru(s) -1.70 -1.50 -0.64; Ru(s) 1.60 1.93 -0.14; Ru(s) 2.82 -0.48 -0.08; Ru(s) -0.47 -3.85 -0.77; Ru(s) -3.11 -3.73 -0.03; Ru(s) -4.30 -1.26 0.06; Ru(s) -1.69 -6.10 0.04; Ru(s) 0.25 4.26 -0.10"}}, "notes": ["Whatever has over nine atoms other than H is in a wider cell than the rest. Each energy is taken against its own cell's clean slab."], "doubts": ["Some of these results are doubtful; see the notes after them."], "notes_on_the_results": {"doubts": ["On PET-MAD the molecule broke as it landed in 10 of 64 tries, so it probably also has a faster way to split than this one."]}, "run_times": ["a search for a fragment's poses with the learned potential PET-MAD (117 atoms): 899 s on 16 vCPUs (AMD EPYC).", "a search for a step's saddles with the learned potential PET-MAD (117 atoms): 1,375 s on 16 vCPUs (AMD EPYC).", "rev-vdW-DF2 search for a saddle and its ends in our DFT code, with the learned potential PET-MAD choosing the steps (117 atoms): 3,732 s on 16 vCPUs (AMD EPYC).", "rev-vdW-DF2 relaxation of a slab in our DFT code (100 atoms): 60 s on 16 vCPUs (AMD EPYC).", "rev-vdW-DF2 single point on a slab in our DFT code, with a search for lower electronic states, 3 runs (100 to 117 atoms): 44 to 722 s each on 16 vCPUs (AMD EPYC).", "r²SCAN+rVV10 single point on a slab in our DFT code, with a search for lower electronic states, 2 runs (100 to 117 atoms): 226 to 283 s each on 16 vCPUs (AMD EPYC).", "optB88-vdW single point on a slab in our DFT code, with a search for lower electronic states, 2 runs (100 to 117 atoms): 54 to 122 s each on 16 vCPUs (AMD EPYC).", "RPBE single point on a slab in our DFT code, with a search for lower electronic states, 2 runs (100 to 117 atoms): 57 to 59 s each on 16 vCPUs (AMD EPYC, Intel Xeon).", "searches for saddles and their ends with a learned potential, and not DFT (117 atoms): 69 s on one shared H100.", "rev-vdW-DF2 force constants of an adsorbate by finite differences in our DFT code, 3 runs (117 atoms): 983 to 1,294 s each on 16 vCPUs (AMD EPYC)."]}